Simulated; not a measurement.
{"formula": "MgPt7Bi2P2", "space_group": "I4/mmm", "property": "optical response and colour of a metal", "method": {"name": "r²SCAN", "program": "dft", "known_error": "In our tests on 21 metals, its reflectance near 633 nm missed the measured one by 4 percentage points in the median, but by 19 to 28 in copper, TiN and AuAl₂, and in an earlier test by 38 in VN."}, "notes": ["The spectrum is that of independent particles, without local fields or spin–orbit coupling. The free electrons' damping isn't calculated, but taken as 0.1 eV. The transitions between bands are smeared by 0.1 eV, and their lifetimes, which would smooth peaks and dips, are left out.", "A reflectance is a flat surface's at normal incidence, and the colour is that of its mirror reflection in daylight. They and ε are means over polarisations. The film is free-standing and has that mean ε, and the sunlight is AM1.5G. The sphere is far smaller than the wavelength, and a value for a range is a mean over photon energy.", "The lowest plasmon is taken as the first energy at which ε₁ rises through zero with an ε₂ under 2, or under 5 if that zero is sharp. The strongest peak of energy loss can lie far higher. Over 8 eV ε₁ often grazes zero, so the plasmon can be many eV wide, and another zero could have counted. Its energy hasn't been tested against measurement."], "values": {"unscreened_plasma_energy_of_free_electrons_eV": 4.26, "least_unscreened_plasma_energy_over_polarisations_eV": 3.19, "polarisation_of_plasmon_and_onset": "across c", "lowest_plasmon_eV": 16.44, "interband_onset_eV": null, "reflectance_percent": {"450 nm": 62, "550 nm": 62, "633 nm": 63, "650 nm": 62}, "permittivity_at_633_nm": {"ε1": -6.9, "ε2": 32}, "interband_ε2": {"0.5 eV": 84, "0.75 eV": 53, "1 eV": 41, "1.25 eV": 35, "1.5 eV": 36, "2 eV": 30, "3 eV": 13, "5 eV": 6.1}, "plasmonic_quality_−ε1/ε2_at_633_nm": 0.22, "colour_CIELAB": {"L*": 83, "a*": 0, "b*": 1, "C*": 1}, "sunlight_absorbed_by_an_opaque_piece_percent": 35, "daylight_through_a_10_nm_film_percent": 17, "width_of_hyperbolic_range_eV": 0.0, "absorption_of_a_small_sphere_in_water_um2_per_um3": {"400 to 700 nm": 13, "700 to 1350 nm": 4.2}, "mean_interband_ε2_from_800_to_2500_nm": 46}, "structure": {"cell": {"a": 3.941, "c": 29.093}, "sites": [["Mg", "2a", 0, 0, 0], ["Pt", "2b", 0, 0, 0.5], ["Pt", "4e", 0, 0, 0.3074], ["Pt", "8g", 0, 0.5, 0.0703], ["Bi", "4e", 0, 0, 0.2094], ["P", "4e", 0, 0, 0.3862]], "relaxed_in": "r²SCAN", "starting_structure": "a calculated one from the Alexandria database"}, "ground_state": {"method": "r²SCAN", "program": "dft", "energy_above_hull_meV_per_atom": 0, "magnetic_order": "none"}, "notes_on_the_results": {"notes": ["The free electrons' plasma energy is 4.26 eV (4.7 across c and 3.2 along c). The plasmon is given for light polarised across c, where the crystal conducts best. That polarisation's ε₁ first rises through zero at 1.35 eV, but with an ε₂ of 35 that is too damped to count as a plasmon. The lowest zero that is sharp, or has little loss, is the plasmon at 16.44 eV.", "For light polarised across c, the ε₂ of the transitions between bands is already over 1 at 0.3 eV, the lowest energy that is looked at, so no onset is given. A clear window, in which it stays under 1 just above the plasmon, is looked for only where the plasmon lies under 5 eV.", "At 633 nm, by axis, ε is −9.8 + 39i across c and −1.1 + 16i along c. Depending on the polarisation, it reflects 68% across c and 51% along c, a contrast of 17 points.", "The absorption of a small sphere of it in water has no strong, clear peak between 0.5 and 5 eV, but rises to 90 μm² per μm³ by 5 eV. The sphere's plasmon needs ε₁ near −3.5 and a small ε₂.", "From 2.07 eV to 3.10 eV, ε₁ is negative for one polarisation and positive for another, and that is the widest of several such stretches. But to count as hyperbolic it has to be larger in size than ε₂ in both, and no such range is 0.05 eV wide. Within that stretch it comes nearest at 2.56 eV, where ε is −13 + 18i across c and 2.9 + 15i along c."]}, "run_times": {"this_property": ["r²SCAN single point with independent-particle optics (12 atoms, 256 k-points, 128-point k-mesh for the optics, 192 bands, k·p interpolation between the k-points): 85 s on 4 vCPUs (AMD EPYC)."]}}